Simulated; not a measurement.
{"series": "Fluorite oxides with 2 Si on cation sites, in a cell of 32 formula units, as a (111) film at -2% strain", "what_changes": "the host", "about": "These values are gathered from the members' own records, and the series may have further members that aren't given here. A pair of members is compared in the methods that have both. The methods disagree on it if two put it in opposite orders, each by more than any stated margin, and it's otherwise too close to tell if one is within that margin. Signs are counted likewise. A percentage is null where the mean size is within the margin. Agreement between methods doesn't show that they're right.", "quantities": [{"quantity": "the monoclinic (P2₁/c) phase's energy over that of the polar phase in the film's named orientation, in meV per formula unit"}, {"quantity": "the tetragonal (P4₂/nmc) phase's energy over that of the polar phase in the film's named orientation, in meV per formula unit"}, {"quantity": "the best-oriented polar phase's energy over that of the polar phase in the film's named orientation, in meV per formula unit"}, {"quantity": "the polar phase's gap, in eV", "methods_and_checks": ["DFT, from structures that the learned potential PET-MAD proposed. Each semilocal functional has its own relaxations, and any other method is a single point on those of r²SCAN+rVV10. A film is a bulk cell, strained from its own composition's stress-free polar phase. The gap counts a defect's level. The nearest checks against measurements follow. The HSE06 gap, against a film of Hf0.5Zr0.5O2: 6% too high on 1 value (mark 10%). This met our marks."], "members": [{"member": "Hf0.5Zr0.5O2", "PBEsol": 4.03, "LDA": 4.04}, {"member": "HfO2", "PBEsol": 4.37, "LDA": 4.32}, {"member": "ZrO2", "note": "The polar phase isn't kept in PBEsol and LDA. Its own record lists a doubt. The cell that is listed as the polar phase is strongly distorted, and lies 26% of the way to the tetragonal phase."}], "agreement": {"margin": 0.03, "all methods": {"on_each_member's_sign": {"agree": 3, "disagree": 0}, "on_each_pair's_order": {"agree": 3, "disagree": 0}}}}, {"quantity": "the barrier to uniform reversal by the tetragonal structure, in meV per formula unit"}, {"quantity": "the polarisation that reverses by the tetragonal structure, in μC/cm²", "methods_and_checks": ["DFT, from structures that the learned potential PET-MAD proposed. Each semilocal functional has its own relaxations, and any other method is a single point on those of r²SCAN+rVV10. A film is a bulk cell, strained from its own composition's stress-free polar phase. The nearest checks against measurements follow, for r²SCAN+rVV10. The polarisation by the tetragonal route, against spontaneous ones inferred from Y-doped HfO2 films: 12% off on 3 values (mark 20%). This met our marks. That polarisation, against √3 times the remanent one of (111) HfO2 films with Ce, Y or Zr: 2.1 times as large on 5 values (mark 20%); the changes are 46% off; 2 of 2 go the right way. This missed our marks. A remanent value counts only the part of a film that is polar and switches."], "members": [{"member": "Hf0.5Zr0.5O2", "note": "Its own record lists a doubt. In LDA, the reversed state of the route by the tetragonal structure relaxed to a structure nearer to the tetragonal phase.", "PBEsol": 40.9}, {"member": "HfO2", "note": "Its own record lists a doubt. In LDA, the reversed state of the route by the tetragonal structure distorted past our own limits for counting it as that phase, or changed its variant.", "PBEsol": 41.0}, {"member": "ZrO2", "note": "No value, as the reversed state relaxed to a structure nearer to the tetragonal phase."}], "agreement": {"margin": 0.3, "all methods": {"on_each_member's_sign": {"agree": 2, "disagree": 0}, "on_each_pair's_order": {"agree": 0, "disagree": 0, "too_close_to_tell": 1}}}}]}